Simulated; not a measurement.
{"formula": "Mg2HfRh3", "space_group": "P4/mmm", "property": "Bader charges", "method": {"name": "r²SCAN, with Bader's analysis of the density", "program": "our DFT code", "known_error": "In our tests on over 100 crystals, our DFT code's and VASP's mean charges of an element differed by 0.01 e in the median, and by about 0.3 e at most, in perchlorates, where our DFT code's match a calculation with all the electrons."}, "notes": ["Sites are numbered by element in the order of the structure's list, and are given only where an element's atoms differ by 0.05 e or more.", "A Bader charge is not an oxidation state: in a salt it's usually smaller, and in an alloy it also counts how the atoms share the space.", "Our own script averages the atoms' charges, and gives any maximum of the density on a bond between two like atoms of a non-metal or metalloid to those atoms.", "Electrons between the atoms, as in an electride, count as an atom's unless the density has a maximum there.", "The values leave out spin–orbit coupling."], "structure": {"cell": {"a": 3.18, "c": 9.275}, "sites": [["Mg", "2g", 0, 0, 0.3431], ["Hf", "1a", 0, 0, 0], ["Rh", "1d", 0.5, 0.5, 0.5], ["Rh", "2h", 0.5, 0.5, 0.1668]], "relaxed_in": "r²SCAN", "starting_structure": "a calculated one from the Open Quantum Materials Database"}, "values": {"mean_charges_e": {"Mg": 1.58, "Hf": 1.66, "Rh": -1.61}, "charges_of_unlike_sites_e": {"Rh1": -1.76, "Rh2": -1.53}, "mean_basin_volumes_Å3": {"Mg": 5.3, "Hf": 12.4, "Rh": 23.6}}, "ground_state": {"method": "r²SCAN", "program": "our DFT code", "energy_above_hull_meV_per_atom": 36, "magnetic_order": "none"}, "notes_on_the_results": {"notes": ["The remaining notes are on the crystal's structure and ground state.", "The crystal lies 36 meV per atom above another structure of this formula, one built by analogy with a form of ScMg₂Rh₃, in space group P-3m1."]}, "run_times": {"this_property": ["Our DFT code, r²SCAN single point with Bader charges (6 atoms, 968 k-points): 31 s on 4 vCPUs (Intel Xeon)."]}}